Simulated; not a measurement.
{"formula": "CdCoPuO6", "space_group": "P-31c", "property": "altermagnetism and spin splitting", "method": {"name": "r²SCAN+U (U = 2.3 eV on Co and 1 eV on Pu)", "program": "dft", "known_error": "Its classing of a given order agreed with a second analysis for all 137 antiferromagnets in our tests, so it is as sure as the calculated order and structure."}, "notes": ["These values belong to the calculated collinear order, which may well not be the real one, and another order would have others.", "The values leave out spin–orbit coupling.", "The remaining notes are on the crystal's structure and ground state.", "The moments on plutonium are the spins alone, without the orbital moment, which opposes the spin and is usually as large or larger. The real moments on plutonium, and their order, may be quite different, or they may vanish.", "With spin–orbit coupling a gap in r²SCAN+U is usually too narrow, so it needn't be nearer the real one than the gap without.", "r²SCAN+U can choose the wrong magnetic order, or give one to a crystal that really has none."], "caution": "The crystal's structure or ground state is in some doubt; see the notes after the results.", "structure": {"cell": {"a": 5.094, "c": 9.814}, "sites": [["Cd", "2b", 0, 0, 0], ["Co", "2c", "1/3", "2/3", 0.25], ["Pu", "2d", "2/3", "1/3", 0.25], ["O", "12i", 0.0144, 0.3652, 0.1409]], "relaxed_in": "r²SCAN+U (U = 2.3 eV on Co and 1 eV on Pu)", "starting_structure": "a calculated one from the Alexandria database"}, "values": {"is_altermagnet": false, "largest_spin_moment_within_a_sphere_μB": 1.31}, "ground_state": {"method": "r²SCAN+U", "program": "dft", "energy_above_hull_meV_per_atom": 122, "magnetic_order": "antiferromagnetic", "kind_of_order_is_decided_in_this_method": false}, "notes_on_the_results": {"notes": ["In the calculated order, spins are parallel out to 5.09 Å, and opposed in all of the Pu–Pu pairs at 5.72 Å and in all at 7.66 Å. The real crystal's pattern can be another.", "It isn't an altermagnet, since an inversion takes one spin's atoms to the other's, which makes the two spins' bands the same at every k-point. None of the orders that were searched is one.", "The remaining notes are on the crystal's structure and ground state.", "The magnetic order is undecided, since the lowest states are too close to rank with confidence.", "The gap depends on the order: in r²SCAN+U and on the same k-points, another state, with a net moment of 1.0 μB per formula unit, has a gap that is 0.06 eV narrower."]}}